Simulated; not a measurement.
{"formula": "AgSnF6", "space_group": "P-1", "property": "electronic permittivity and Born charges", "method": {"name": "HSE06 perturbation theory, with the ions held, on the structure from r²SCAN, in its magnetic order", "program": "dft", "known_error": "In our tests of HSE06 on 15 magnetic insulators, beside four in which it gave no value or didn't finish, the electronic permittivity was typically 6% from the measured one, and no crystal's mean error was much over 10%, except in two compounds of Eu, whose values were 20 and 51% too high, but no tested crystal had a moment on a 4d or 5d metal."}, "notes": ["The indices and the reflectance, at normal incidence, hold well below the gap and above the vibrations, and the polarisability is by Clausius and Mossotti's relation. A single permittivity is a mean over directions, and the single index and the reflectance follow from the mean electronic permittivity. The principal indices are listed lowest first, and the birefringence is their spread.", "Tensors have x along a and y in the plane of a and b, and a Born tensor is that of the atom at its site's listed position, with a row for each direction of the field. An element's sites are numbered in the structure's order.", "The structure's stability wasn't tested in HSE06.", "The values leave out spin–orbit coupling.", "The remaining notes are on the crystal's structure and ground state.", "r²SCAN can choose the wrong magnetic order, or give one to a crystal that really has none."], "caution": "Some of these results are doubtful; see the notes after them.", "structure": {"cell": {"a": 5.149, "b": 5.177, "c": 5.634, "alpha": 65.56, "beta": 88.91, "gamma": 60.87}, "sites": [["Ag", "1a", 0, 0, 0], ["Sn", "1f", 0.5, 0, 0.5], ["F", "2i", 0.1235, 0.1353, 0.2655], ["F", "2i", 0.2486, 0.1652, 0.7378], ["F", "2i", 0.4369, 0.4367, 0.2791]], "relaxed_in": "r²SCAN", "starting_structure": "a measured one from the Crystallography Open Database"}, "values": {"electronic_permittivity": 2.44, "refractive_index": 1.56, "principal_refractive_indices": [1.471, 1.594, 1.621], "birefringence": 0.15, "reflectance_below_the_gap": 0.048, "electronic_polarisability_Å3_per_formula_unit": 9.02, "electronic_permittivity_tensor": [[2.51, 0.09, -0.06], [0.09, 2.26, 0.15], [-0.06, 0.15, 2.56]], "born_charges_e": [{"site": "Ag", "mean": 2.41, "tensor": [[2.52, 0.4, -0.07], [0, 2.05, 0.28], [-0.15, 0.28, 2.65]]}, {"site": "Sn", "mean": 4.12, "tensor": [[4.3, -0.66, -0.06], [0.46, 3.7, 0.34], [0.23, 0.36, 4.37]]}, {"site": "F1", "mean": -1.13, "tensor": [[-1.33, -0.24, -0.65], [-0.37, -0.81, -0.37], [-0.69, -0.3, -1.25]]}, {"site": "F2", "mean": -1.12, "tensor": [[-1.26, 0.38, 0.64], [0.24, -0.86, -0.31], [0.6, -0.36, -1.24]]}, {"site": "F3", "mean": -1.02, "tensor": [[-0.82, -0.01, 0.07], [-0.1, -1.21, 0.37], [0.05, 0.35, -1.03]]}]}, "ground_state": {"method": "r²SCAN", "program": "dft", "energy_above_hull_meV_per_atom": 0, "magnetic_order": "antiferromagnetic"}, "notes_on_the_results": {"notes": ["Where the gap without exact exchange is narrow or closed, as it is here, HSE06's electronic permittivity can be far off.", "The remaining notes are on the crystal's structure and ground state.", "Without a U, the gap in r²SCAN of a compound with moments on an open d shell can be several times too narrow."]}, "run_times": {"this_property": ["HSE06 single point (16 atoms, 48 k-points, spin-polarised): 5.1 min on 16 vCPUs (AMD EPYC).", "HSE06 DFPT permittivity and Born charges with their ground state (16 atoms, 48 k-points, spin-polarised): 18 min on 16 vCPUs (AMD EPYC).", "Together these used 6.2 vCPU-hours."]}}